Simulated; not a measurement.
{"formula": "Cu3VTe4", "space_group": "P-43m", "property": "point defect", "of": {"defect": "I on Te's site"}, "method": {"name": "r²SCAN+rVV10 supercell at one k-point, searched from several starting structures in PBEsol, corrected for its size, and set against HSE06's band edges", "program": "VASP 6.6.1, with our DFT code for the band edges and the permittivity, our DFT code for the search for higher spins, and pydefect 0.10.1 for the correction", "known_error": "Twenty donors' levels were 0.15 eV from measured ones on average, but the seven deeper than 0.1 eV were 0.4 off and the worst 1.4; formation energies were 0.5 eV off for Schottky and Frenkel pairs, nearly all in halides, and a like calculation of neutral oxygen vacancies was 0.8 eV off."}, "notes": ["Charges from +1 to −1 were calculated, in a supercell of 48 atoms whose images lie 10.1 Å apart. There, at one mean-value k-point, away from Γ, VASP relaxed ten defect structures with PBEsol, and then, with r²SCAN+rVV10, the best at each charge that the defect held. A relaxation stops, often at its first step in the second functional, once it is predicted to gain under 4 meV more in the first or 8 meV in the second, and that gain is counted. One that runs out of steps may have up to 50 meV left. The size correction (after Kumagai and Oba) uses a static permittivity of 11.4.", "I₂ is taken as no richer than at 1000 K and 1 bar, and all else is at 0 K.", "The remaining notes are on the crystal's structure and ground state.", "r²SCAN+rVV10 puts Cu's and Ag's filled d levels too high, so such a compound's gap is typically 0.6 to 1.1 eV too narrow, and can close."], "values": {"host_band_gap_eV": 1.1, "stable_charges": [1, 0, -1], "further_charges_may_be_stable": true, "transition_levels": [{"charges": "+1/0", "above_valence_band_eV": 0.4, "below_conduction_band_eV": 0.69}, {"charges": "0/-1", "above_valence_band_eV": 0.79, "below_conduction_band_eV": 0.31}], "formation_energy_with_fermi_level_at_valence_band_top_eV": {"+1": 0.86, "0": 1.27, "-1": 2.06}, "formation_energy_with_fermi_level_in_mid_gap_eV": 1.27, "growth_for_these_energies": {"favours_the_defect": "most", "chemical_potentials_from_elements_at_0_K_eV": {"I": -1.06, "Te": -0.29}, "in_equilibrium_with": ["elemental Cu", "I₂ gas at 1000 K and 1 bar", "solid VTe₂ (structure by analogy)"]}, "unpaired_electrons": {"+1": 0, "0": 1, "-1": 2}, "capture_of_a_carrier": {"charge_before": 1, "captures": "electron", "zero_phonon_line_eV": 0.69, "relaxation_energy_eV": 0.1, "mean_phonon_energy_meV": 18, "huang_rhys_factor": null, "classical_barrier_to_nonradiative_capture_eV": null, "emission_peak_if_radiative_eV": 0.59, "emission_width_at_300_K_eV": 0.17}}, "structure": {"cell": {"a": 5.846}, "sites": [["Cu", "3c", 0, 0.5, 0.5], ["V", "1b", 0.5, 0.5, 0.5], ["Te", "4e", 0.2467, 0.2467, 0.2467]], "relaxed_in": "r²SCAN+rVV10", "starting_structure": "a calculated one from the Materials Project"}, "ground_state": {"method": "r²SCAN+rVV10", "program": "our DFT code", "energy_above_hull_meV_per_atom": 0, "magnetic_order": "none"}, "notes_on_the_results": {"notes": ["Aligned by the mean electrostatic potential, HSE06's valence-band top lies 0.32 eV below r²SCAN+rVV10's, and its conduction-band bottom 0.05 eV above r²SCAN+rVV10's, whose gap is 0.72 eV with the supercell's settings. These values leave out spin–orbit coupling, which narrows the ground state's gap by 0.09 eV. Unless it is said below, a deep level stays put while those edges move, so its depth changes by that edge's shift.", "At a charge of +1, it has 3 Cu at 2.62 Å and 1 V at 2.62 Å, where Te had 3 Cu at 2.54 Å and 1 V at 2.56 Å. At a charge of 0, with one unpaired electron and 70% of the atoms' spin on one V, it has 3 Cu at 2.65 to 2.70 Å and 1 V at 2.69 Å, where Te had 3 Cu at 2.54 Å and 1 V at 2.56 Å. At a charge of −1, with two unpaired electrons and 67% of the atoms' spin on one V, it has 3 Cu at 2.69 Å and 1 V at 2.71 Å, where Te had 3 Cu at 2.54 Å and 1 V at 2.56 Å.", "Where a closed shell's last filled and first empty orbitals lay close in energy and were at least partly localised, our DFT code relaxed it in r²SCAN+rVV10 both without spin and as a triplet. For the charge of −1, where they lay 0.01 eV apart, the triplet was then relaxed in VASP too, and there it lies 0.81 eV lower than the closed shell once the spread carriers have moved with the band edges (0.71 eV lower before), and so takes its place. No state with opposed spins and no net moment was sought.", "At a charge of +1 the defect can capture an electron from the conduction-band bottom, which frees 0.69 eV. The atoms then move, by 2.2 amu^½ Å in mass-weighted distance, and give 0.10 eV to phonons, so the emission peaks at 0.59 eV. By the forces that set off that motion, the phonons' mean energy is 18 meV. That makes the band 0.10 eV wide at half its height in the cold, and 0.17 eV at 300 K. The classical barrier to capture and the Huang–Rhys factor are too sensitive to the small forces that were left on the initial structure to be given. Any error in HSE06's gap passes into these energies. Stiff modes rule the phonons' mean energy, so a Huang–Rhys factor made from it would be a lower bound. In our tests in GaN, this method's emission peaks were 0.15 to 0.9 eV too low.", "At a charge of −1 the extra electrons spread widely from each of the search's usual starting structures that settled in PBEsol, whose conduction band lies too low. So four distorted starting structures were relaxed again at a k-point where that band lies 0.11 eV higher. None gave a settled structure with those electrons localised in the gap. The triplet at that charge comes from a separate test. A DX centre isn't ruled out.", "Each charge's spin was chosen at a k-point that splits degenerate levels, and in PBEsol unless another came close there or a triplet was run as above, so a higher one may be the true one. Only the nearest neighbours are listed, so longer bonds may be left out."]}, "run_times": {"this_property": ["Our DFT code, r²SCAN single point, 2 runs (8 atoms): 5 s (54 k-points) and 9 s (256 k-points) on 4 vCPUs (Intel Xeon).", "Our DFT code, r²SCAN single point with band energies (8 atoms, 108 k-points, bands at 51 k-points): 8 s on 16 vCPUs (Intel Xeon).", "Our DFT code, r²SCAN single point with band energies, 2 runs (8 atoms): 7 s (108 k-points, bands at 44 k-points) and 7 s (5×5×5 k-mesh, bands at 4 k-points) on 4 vCPUs.", "Our DFT code, HSE06 single point with band energies (8 atoms, 5×5×5 k-mesh, bands at 4 k-points): 96 s on 16 vCPUs (AMD EPYC).", "Our DFT code, HSE06 single point (8 atoms, 5×5×5 k-mesh): 23 s on 16 vCPUs (AMD EPYC).", "Our DFT code, r²SCAN DFPT Γ-point phonons, permittivity and Born charges with their ground state (8 atoms, 108 k-points, further k-points of its own for the field's response): 1.8 min on 4 vCPUs (Intel Xeon 6975P-C).", "pydefect, finite-size charge corrections, 17 runs: 2 to 4 s each on 4 vCPUs, summing to 42 s.", "Our DFT code, r²SCAN+rVV10 relaxation of a supercell's atoms, to compare its spins, 2 runs (48 atoms, 1 k-point, 2 steps): 1.7 min and 2.9 min (spin-polarised) on 4 vCPUs (Intel Xeon).", "Its runs, timed or not, include those on the perfect crystal, and any on an element, but not those behind its hull of competing phases."]}}